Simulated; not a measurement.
{"formula": "BaCaGeS4", "space_group": "P2_1/m", "property": "phonon spectrum", "method": {"name": "harmonic phonons by finite displacements in r²SCAN+rVV10", "program": "Our DFT code for the forces and phonopy 4.13 for the interpolation, with our own scripts for the force constants and sums", "known_error": "In our tests of r²SCAN, 11 of 136 crystals with a measured structure had an imaginary mode, and in 7 crystals whose lowest mode was at 20i to 73i cm⁻¹, VASP's lay within 9 cm⁻¹ of it."}, "notes": ["The force constants are from frozen waves at 8 distinct wavevectors, on a superlattice that is at least 13 Å across.", "The LO–TO splitting is from Born charges and ε∞ found by perturbation theory in our DFT code with r²SCAN.", "The optical frequencies at Γ are without the shift of the longitudinal modes.", "The zone's boundary is listed only where a wave doubles the cell.", "The dispersion's lines are in the reciprocal axes of the conventional cell, and run from Γ up to the wave that doubles the primitive cell. A point with * is interpolated, which is least sure for the lowest branches, and can make a real mode imaginary. At ζ = 0 the longitudinal modes have their shift for that direction.", "A negative frequency is an imaginary one.", "Wavevectors q are in the reciprocal axes of the conventional cell.", "The remaining notes are on the crystal's structure and ground state.", "The gap in r²SCAN+rVV10 is typically 20 to 30% too narrow, by our tests."], "caution": "Some of these results are doubtful; see the notes after them.", "values": {"has_imaginary_modes": true, "most_imaginary_frequency_cm-1": -66, "most_imaginary_at": "Γ", "highest_frequency_cm-1": 459, "optical_frequencies_at_gamma_cm-1": [-66, 46, 65, 70, 78, 82, 85, 93, 96, 113, 119, 123, 123, 132, 146, 147, 150, 164, 168, 168, 188, 189, 190, 196, 201, 209, 211, 238, 246, 257, 266, 379, 386, 388, 390, 401, 405, 421, 431], "highest_longitudinal_frequency_at_gamma_cm-1": 459, "frequencies_at_zone_boundary_cm-1": {"q = (0, 0, 1/2)": [-64, 43, 48, 53, 57, 60, 72, 77, 88, 88, 91, 102, 107, 115, 121, 125, 137, 138, 145, 150, 165, 169, 175, 189, 191, 191, 196, 197, 211, 211, 243, 248, 260, 274, 384, 386, 388, 390, 405, 407, 422, 457], "q = (1/2, 0, 0)": [-60, -27, 58, 64, 65, 69, 71, 78, 79, 84, 105, 107, 109, 111, 116, 129, 131, 134, 138, 147, 158, 163, 171, 180, 189, 195, 199, 199, 219, 233, 237, 252, 258, 278, 382, 387, 388, 391, 407, 407, 432, 435], "q = (1/2, 0, 1/2)": [-59, -3, 41, 43, 47, 60, 73, 84, 86, 87, 106, 110, 112, 116, 123, 127, 129, 132, 138, 154, 163, 163, 175, 180, 188, 194, 195, 196, 227, 232, 236, 249, 259, 269, 385, 386, 388, 390, 405, 423, 425, 426], "q = (0, 1/2, 0)": [42, 42, 53, 53, 63, 63, 74, 74, 87, 87, 103, 103, 110, 110, 126, 126, 145, 145, 152, 152, 164, 164, 183, 183, 206, 206, 210, 210, 222, 222, 236, 236, 242, 242, 380, 380, 395, 395, 413, 413, 424, 424], "q = (1/2, 1/2, 1/2)": [51, 51, 56, 56, 71, 71, 79, 79, 94, 94, 104, 104, 113, 113, 124, 124, 129, 129, 150, 150, 159, 159, 188, 188, 204, 204, 208, 208, 222, 222, 238, 238, 244, 244, 381, 381, 402, 402, 412, 412, 420, 420], "q = (0, 1/2, 1/2)": [52, 52, 58, 58, 70, 70, 81, 81, 86, 86, 92, 92, 112, 112, 124, 124, 146, 146, 153, 153, 165, 165, 183, 183, 204, 204, 209, 209, 220, 220, 235, 235, 241, 241, 380, 380, 395, 395, 410, 410, 431, 431], "q = (1/2, 1/2, 0)": [55, 55, 57, 57, 65, 65, 82, 82, 98, 98, 108, 108, 109, 109, 118, 118, 127, 127, 153, 153, 159, 159, 189, 189, 199, 199, 209, 209, 223, 223, 242, 242, 245, 245, 380, 380, 401, 401, 411, 411, 422, 422]}, "dispersion_cm-1": {"(ζ, 0, 0)": {"ζ = 0": [-66, 0, 0, 0, 46, 65, 70, 78, 85, 88, 93, 96, 113, 119, 123, 127, 132, 146, 147, 150, 167, 168, 168, 189, 190, 191, 196, 201, 211, 226, 246, 252, 257, 286, 383, 385, 388, 390, 401, 407, 421, 449], "ζ = 1/4*": [-64, -14, 41, 51, 52, 67, 70, 74, 83, 88, 89, 106, 110, 118, 125, 127, 132, 139, 139, 156, 159, 169, 170, 178, 190, 195, 196, 200, 219, 231, 236, 254, 257, 283, 382, 387, 388, 391, 404, 408, 424, 445], "ζ = 1/2": [-60, -27, 58, 64, 65, 69, 71, 78, 79, 84, 105, 107, 109, 111, 116, 129, 131, 134, 138, 147, 158, 163, 171, 180, 189, 195, 199, 199, 219, 233, 237, 252, 258, 278, 382, 387, 388, 391, 407, 407, 432, 435]}, "(0, ζ, 0)": {"ζ = 0": [0, 0, 0, 18, 46, 65, 77, 78, 82, 85, 93, 96, 118, 119, 123, 123, 132, 146, 148, 150, 164, 168, 168, 188, 190, 196, 201, 209, 211, 224, 238, 246, 257, 266, 379, 385, 390, 401, 405, 412, 421, 431], "ζ = 1/8*": [-7, 15, 23, 36, 49, 66, 76, 78, 84, 85, 94, 95, 115, 120, 123, 126, 132, 145, 150, 152, 162, 163, 175, 187, 191, 198, 202, 209, 211, 225, 238, 245, 255, 264, 379, 385, 391, 400, 406, 413, 420, 430], "ζ = 1/4*": [8, 29, 42, 54, 55, 68, 75, 77, 82, 90, 91, 97, 111, 119, 124, 127, 135, 144, 154, 156, 157, 162, 180, 185, 195, 202, 205, 211, 211, 226, 236, 243, 250, 257, 379, 383, 392, 398, 408, 415, 420, 429], "ζ = 1/2": [42, 42, 53, 53, 63, 63, 74, 74, 87, 87, 103, 103, 110, 110, 126, 126, 145, 145, 152, 152, 164, 164, 183, 183, 206, 206, 210, 210, 222, 222, 236, 236, 242, 242, 380, 380, 395, 395, 413, 413, 424, 424]}, "(0, 0, ζ)": {"ζ = 0": [-66, 0, 0, 0, 46, 65, 70, 78, 82, 85, 93, 96, 113, 119, 123, 132, 133, 147, 150, 163, 166, 168, 168, 188, 189, 190, 196, 201, 211, 211, 245, 246, 257, 278, 384, 385, 388, 390, 401, 410, 421, 458], "ζ = 1/4*": [-65, 24, 29, 52, 52, 63, 71, 76, 76, 88, 91, 97, 114, 120, 123, 126, 133, 146, 150, 155, 164, 169, 171, 188, 190, 191, 196, 199, 211, 211, 244, 247, 259, 276, 384, 386, 388, 390, 403, 409, 421, 458], "ζ = 1/2": [-64, 43, 48, 53, 57, 60, 72, 77, 88, 88, 91, 102, 107, 115, 121, 125, 137, 138, 145, 150, 165, 169, 175, 189, 191, 191, 196, 197, 211, 211, 243, 248, 260, 274, 384, 386, 388, 390, 405, 407, 422, 457]}}, "density_of_states": {"bin_width_cm-1": 25, "percent_of_modes": [1, 4, 10, 10, 10, 8, 9, 9, 9, 7, 4, 0, 0, 0, 0, 9, 7, 2, 0], "percent_imaginary": 1.2}, "mean_frequency_cm-1": null, "zero_point_energy_meV_per_atom": null, "vibrational_entropy_J_per_K_mol_atoms": null, "isochoric_heat_capacity_J_per_K_mol_atoms": null}, "structure": {"cell": {"a": 6.6, "b": 6.697, "c": 8.36, "beta": 107.79}, "sites": [["Ba", "2e", 0.2382, 0.25, 0.4342], ["Ca", "2e", 0.27, 0.25, 0.9452], ["Ge", "2e", 0.7217, 0.25, 0.8179], ["S", "2e", 0.9109, 0.25, 0.64], ["S", "2e", 0.9233, 0.25, 0.0789], ["S", "4f", 0.5004, 0.0051, 0.2319]], "relaxed_in": "r²SCAN+rVV10", "starting_structure": "a calculated one, made by putting other elements into a structure from the Materials Project or the Crystallography Open Database and relaxing it with the learned potential PET-OMat"}, "ground_state": {"method": "r²SCAN+rVV10", "program": "our DFT code", "energy_above_hull_meV_per_atom": 11, "magnetic_order": "none"}, "notes_on_the_results": {"notes": ["There are imaginary modes at 4 of the 8 wavevectors that were calculated. The lowest calculated mode is 66i cm⁻¹ at Γ. It has 72% of its kinetic energy on S and 25% on Ca, and moves the atoms mostly along b. S moves furthest. So the crystal would distort at 0 K, unless zero-point motion prevents it. Heat can make such a structure stable, which harmonic phonons can't show.", "The sums over the modes don't count as values, since they need every mode to be real. With every imaginary mode, which is 1.2% of all, taken as a real one of the same size, the sums over the zone give a mean frequency of 191 cm⁻¹, a zero-point energy of 35.6 meV per atom, and at 298 K an entropy of 33.5 and a heat capacity of 22.8 J/(K·mol of atoms). The lowest gap in the spectrum runs from 287 to 379 cm⁻¹."]}, "run_times": {"this_property": ["Our DFT code, r²SCAN+rVV10 single point (14 atoms, 48 k-points): 22 s on 4 vCPUs (AMD EPYC).", "Our DFT code, r²SCAN+rVV10 single point, 109 runs: from 6 s (14 atoms, 48 k-points) to 21 s (28 atoms, 24 k-points) on 16 vCPUs (AMD EPYC), summing to 26 min.", "Our DFT code, r²SCAN DFPT permittivity and Born charges with their ground state (14 atoms, 48 k-points, further k-points of its own for the field's response): 26 s on 16 vCPUs (AMD EPYC).", "phonopy, phonon spectrum and thermal properties from given force constants (14 atoms): 4 s on 4 vCPUs (AMD EPYC).", "phonopy, phonon density of states from given force constants (14 atoms): 2 s on 4 vCPUs (AMD EPYC).", "phonopy, phonon dispersion from given force constants (14 atoms): 2 s on 4 vCPUs (AMD EPYC).", "Together these used 7.0 vCPU-hours."]}}